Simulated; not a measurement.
{"formula": "V6NiSb", "space_group": "Pm-3", "property": "optical response and colour of a metal", "method": {"name": "r²SCAN", "program": "dft", "known_error": "In our tests on 21 metals, its reflectance near 633 nm missed the measured one by 4 percentage points in the median, but by 19 to 28 in copper, TiN and AuAl₂, and in an earlier test by 38 in VN."}, "notes": ["The spectrum is that of independent particles, without local fields or spin–orbit coupling. The free electrons' damping isn't calculated, but taken as 0.1 eV. The transitions between bands are smeared by 0.1 eV, and their lifetimes, which would smooth peaks and dips, are left out.", "A reflectance is a flat surface's at normal incidence, and the colour is that of its mirror reflection in daylight. They and ε are means over polarisations. The film is free-standing and has that mean ε, and the sunlight is AM1.5G. The sphere is far smaller than the wavelength, and a value for a range is a mean over photon energy.", "These are the figures of the magnetic order that is given, and can change much with that order. The plasma energy and colour can be far off if the moments are false.", "The lowest plasmon is taken as the first energy at which ε₁ rises through zero with an ε₂ under 2, or under 5 if that zero is sharp. The strongest peak of energy loss can lie far higher. Over 8 eV ε₁ often grazes zero, so the plasmon can be many eV wide, and another zero could have counted. Its energy hasn't been tested against measurement.", "The remaining notes are on the crystal's structure and ground state.", "r²SCAN can give a metal moments that are too large, or that the real one lacks, and can choose the wrong order."], "structure": {"cell": {"a": 4.796}, "sites": [["V", "6f", 0.2359, 0, 0.5], ["Ni", "1a", 0, 0, 0], ["Sb", "1b", 0.5, 0.5, 0.5]], "relaxed_in": "r²SCAN", "starting_structure": "a calculated one from the Open Quantum Materials Database"}, "values": {"unscreened_plasma_energy_of_free_electrons_eV": 2.96, "lowest_plasmon_eV": 19.47, "interband_onset_eV": null, "reflectance_percent": {"450 nm": 58, "550 nm": 63, "633 nm": 69, "650 nm": 69}, "permittivity_at_633_nm": {"ε1": -14, "ε2": 31}, "interband_ε2": {"0.5 eV": 74, "0.75 eV": 64, "1 eV": 49, "1.25 eV": 60, "1.5 eV": 59, "2 eV": 29, "3 eV": 19, "5 eV": 9.2}, "plasmonic_quality_−ε1/ε2_at_633_nm": 0.43, "colour_CIELAB": {"L*": 84, "a*": 2, "b*": 5, "C*": 5}, "sunlight_absorbed_by_an_opaque_piece_percent": 34, "daylight_through_a_10_nm_film_percent": 16, "absorption_of_a_small_sphere_in_water_um2_per_um3": {"400 to 700 nm": 12, "700 to 1350 nm": 2.5}, "mean_interband_ε2_from_800_to_2500_nm": 60}, "ground_state": {"method": "r²SCAN", "program": "dft", "energy_above_hull_meV_per_atom": 99, "magnetic_order": "ferromagnetic"}, "notes_on_the_results": {"notes": ["The mean ε₁ first rises through zero at 0.42 eV, but with an ε₂ of 95 that is too damped to count as a plasmon. The lowest zero that is sharp, or has little loss, is the plasmon at 19.47 eV.", "Up to 8 eV, the mean ε₂ of the transitions between bands has a local peak of 66 at 1.4 eV. It is already over 1 at 0.3 eV, the lowest energy that is looked at, so no onset is given. A clear window, in which it stays under 1 just above the plasmon, is looked for only where the plasmon lies under 5 eV.", "The absorption of a small sphere of it in water has no strong, clear peak between 0.5 and 5 eV, but rises to 58 μm² per μm³ by 5 eV. The sphere's plasmon needs ε₁ near −3.5 and a small ε₂."]}, "run_times": {"this_property": ["r²SCAN single point with independent-particle optics (8 atoms, 864 k-points, 128 bands, k·p interpolation between the k-points, spin-polarised): 3.2 min on 4 vCPUs (Intel Xeon)."]}}